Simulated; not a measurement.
{"formula": "RhPd4Al5", "space_group": "P4/mmm", "property": "optical response and colour of a metal", "method": {"name": "r²SCAN", "program": "dft", "known_error": "In our tests on 21 metals, its reflectance near 633 nm missed the measured one by 4 percentage points in the median, but by 19 to 28 in copper, TiN and AuAl₂, and in an earlier test by 38 in VN."}, "notes": ["The spectrum is that of independent particles, without local fields or spin–orbit coupling. The free electrons' damping isn't calculated, but taken as 0.1 eV. The transitions between bands are smeared by 0.1 eV, and their lifetimes, which would smooth peaks and dips, are left out.", "A reflectance is a flat surface's at normal incidence, and the colour is that of its mirror reflection in daylight. They and ε are means over polarisations. The film is free-standing and has that mean ε, and the sunlight is AM1.5G. The sphere is far smaller than the wavelength, and a value for a range is a mean over photon energy. The dip is the lowest clear local minimum from 390 to 750 nm, and its place is only rough.", "The lowest plasmon is taken as the first energy at which ε₁ rises through zero with an ε₂ under 2, or under 5 if that zero is sharp. The strongest peak of energy loss can lie far higher. Over 8 eV ε₁ often grazes zero, so the plasmon can be many eV wide, and another zero could have counted. Its energy hasn't been tested against measurement."], "values": {"unscreened_plasma_energy_of_free_electrons_eV": 6.74, "least_unscreened_plasma_energy_over_polarisations_eV": 6.63, "polarisation_of_plasmon_and_onset": "none, as they are those of the mean ε", "lowest_plasmon_eV": 18.96, "interband_onset_eV": null, "reflectance_percent": {"450 nm": 23, "550 nm": 48, "633 nm": 71, "650 nm": 75}, "permittivity_at_633_nm": {"ε1": -7.0, "ε2": 4.0}, "dip_in_reflectance": {"wavelength_nm": 470, "reflectance_percent": 21}, "interband_ε2": {"0.5 eV": 54, "0.75 eV": 22, "1 eV": 14, "1.25 eV": 6.3, "1.5 eV": 3.9, "2 eV": 3.4, "3 eV": 7.4, "5 eV": 5.2}, "plasmonic_quality_−ε1/ε2_at_633_nm": 1.8, "colour_CIELAB": {"L*": 76, "a*": 11, "b*": 34, "C*": 35}, "sunlight_absorbed_by_an_opaque_piece_percent": 30, "daylight_through_a_10_nm_film_percent": 64, "width_of_hyperbolic_range_eV": 0.0, "absorption_of_a_small_sphere_in_water_um2_per_um3": {"400 to 700 nm": 32, "700 to 1350 nm": 2.8}, "mean_interband_ε2_from_800_to_2500_nm": 16}, "structure": {"cell": {"a": 3.011, "c": 15.451}, "sites": [["Rh", "1a", 0, 0, 0], ["Pd", "2g", 0, 0, 0.1972], ["Pd", "2g", 0, 0, 0.3992], ["Al", "1d", 0.5, 0.5, 0.5], ["Al", "2h", 0.5, 0.5, 0.0964], ["Al", "2h", 0.5, 0.5, 0.2985]], "relaxed_in": "r²SCAN", "starting_structure": "a calculated one from the Alexandria database"}, "ground_state": {"method": "r²SCAN", "program": "dft", "energy_above_hull_meV_per_atom": 38, "magnetic_order": "none"}, "notes_on_the_results": {"notes": ["The free electrons' plasma energy is 6.74 eV (6.8 across c and 6.6 along c). The mean ε₁ first rises through zero at 2.49 eV, but with an ε₂ of 3.9 that is too damped to count as a plasmon. With such a loss a zero counts only if its width is under a fifth of its energy, and this one's width is 0.63 eV. The lowest zero that is sharp, or has little loss, is the plasmon at 18.96 eV. By axis, the lowest plasmons are: none under 8 eV (a zero at 2.44 eV is too damped) across c and 2.55 eV along c.", "Up to 8 eV, the mean ε₂ of the transitions between bands has local peaks of 9.7 at 3.8 eV and 6.5 at 5.7 eV. It is already over 1 at 0.3 eV, the lowest energy that is looked at, so no onset is given. A clear window, in which it stays under 1 just above the plasmon, is looked for only where the plasmon lies under 5 eV.", "At 633 nm, by axis, ε is −5.8 + 4.1i across c and −9.3 + 3.7i along c. Depending on the polarisation, it reflects 67% across c and 81% along c, a contrast of 14 points.", "Between 0.5 and 5 eV, a small sphere of it in water absorbs with its most prominent peak at 2.30 eV, where its cross-section for each volume is 55 μm² per μm³ and ε is −3.9 + 3.3i for the polarisation that absorbs most. The sphere's plasmon needs ε₁ near −3.5 and a small ε₂.", "From 4.57 eV to 4.90 eV, ε₁ is negative for one polarisation and positive for another, and that is the widest of several such stretches. But to count as hyperbolic it has to be larger in size than ε₂ in both, and no such range is 0.05 eV wide. Within that stretch it comes nearest at 4.76 eV, where ε is 0.60 + 5.7i across c and −0.35 + 5.9i along c."]}, "run_times": {"this_property": ["r²SCAN single point with independent-particle optics (10 atoms, 392 k-points, 123 bands, k·p interpolation between the k-points): 1.8 min on 4 vCPUs (AMD EPYC)."]}}